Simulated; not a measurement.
{"formula": "BaAu11", "space_group": "I4_1/amd", "property": "Bader charges", "method": {"name": "r²SCAN, with Bader's analysis of the density", "program": "our DFT code", "known_error": "In our tests on over 100 crystals, our DFT code's and VASP's mean charges of an element differed by 0.01 e in the median, and by about 0.3 e at most, in perchlorates, where our DFT code's match a calculation with all the electrons."}, "notes": ["Sites are numbered by element in the order of the structure's list, and are given only where an element's atoms differ by 0.05 e or more.", "A Bader charge is not an oxidation state: in a salt it's usually smaller, and in an alloy it also counts how the atoms share the space.", "Our own script averages the atoms' charges, and gives any maximum of the density on a bond between two like atoms of a non-metal or metalloid to those atoms.", "Electrons between the atoms, as in an electride, count as an atom's unless the density has a maximum there.", "The values leave out spin–orbit coupling."], "values": {"mean_charges_e": {"Ba": 1.45, "Au": -0.13}, "charges_of_unlike_sites_e": {"Au1": -0.09, "Au2": -0.09, "Au3": -0.15}, "mean_basin_volumes_Å3": {"Ba": 25.0, "Au": 19.8}}, "structure": {"origin_choice": 2, "cell": {"a": 11.399, "c": 7.457}, "sites": [["Ba", "4a", 0, 0.75, 0.125], ["Au", "4b", 0, 0.25, 0.375], ["Au", "8d", 0, 0, 0.5], ["Au", "32i", 0.1203, 0.0409, 0.1792]], "relaxed_in": "r²SCAN", "starting_structure": "a calculated one from the Alexandria database"}, "ground_state": {"method": "r²SCAN", "program": "our DFT code", "energy_above_hull_meV_per_atom": 15, "magnetic_order": "none"}, "run_times": {"this_property": ["Our DFT code, r²SCAN single point with Bader charges (24 atoms, 180 k-points): 52 s on 16 vCPUs (Intel Xeon)."]}}